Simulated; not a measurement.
{"property": "XPS core-level shifts at a defect", "host": "zinc-blende GaAs", "formula": "GaAs", "space_group": "F-43m", "defect": "Zn on a site of Ga", "symbol": "Zn_Ga(-1)", "charge": -1, "series": ["Core-level shifts of the host's atoms around a guest on a site of Ga in zinc-blende GaAs"], "method": "Every value is calculated by DFT, and not measured, in the plane-wave PAW program VASP 6.6.1. The cell has 216 sites, on a lattice from r²SCAN in our DFT code, with one mean-value k-point, a cutoff of 410 eV, a finer grid for the density than usual and the PAW files As_GW, Ga_GW and Zn. The Ga that gets a hole has Ga_d_GW instead, whose d shell is in the valence, both with the hole and without, but not in the relaxation or the table of atoms. The start is the lowest state of this charge in an earlier search of many sites, shapes and spins, in r²SCAN and HSE06. Its relaxation is in the meta-GGA r²SCAN, as a closed shell. That state's bonds, charges and core levels are used to choose at most three atoms, within 5.5 Å of the defect. On that structure, r²SCAN, the screened hybrid HSE06 and the GGA PBEsol give each one's binding energy as the difference of two total energies (ΔSCF), without and with a whole core hole. Its electron leaves the cell, the valence electrons relax, and the atoms and the other core electrons are held. The hole has no spin, and there is no spin–orbit coupling. Such an energy holds a constant of the PAW file, so only its shift is given, from a reference in the same supercell. Our own code aligns each cell with the perfect one by its far atoms' core levels, and takes out the potential of a charged defect's images, as Kumagai and Oba's point charges (Phys. Rev. B 89, 195205) in the crystal's calculated static permittivity. Bader charges are from critic2, with the smooth valence density summed in the whole density's basins, so they can differ from all-electron ones. The warm-ups start from neutral atoms' density, which in a charged cell draws a harmless warning from VASP's mixer (BRMIX).", "definitions": "A positive shift is to a higher binding energy. It's that between two peaks of one sample, with one Fermi level, in the limit of few defects. A defect that moves the Fermi level also moves all the peaks together, which isn't counted. A charged defect's own potential is counted, with no screening by free carriers or by a nearby defect of the other sign. The initial-state part is from the Kohn–Sham core level in the ground state, and the screening part is the rest, which is negative where the electrons screen the hole better than at the reference. The final state is the one that an SCF with a closed shell reached, and there are no satellites, widths or intensities. Few atoms lie beside a dilute defect, so a shift doesn't show that its peak could be seen. A small v is a vacancy.", "lab_check": "This method missed its lab check, whose mark was a mean miss of 25%. On 36 shifts of a host's atom with one or two known bonds changed, r²SCAN's mean miss was 0.63 eV, or 56% of the measured shifts' mean size (59% in HSE06 and 52% in PBEsol). Of the 34 that were measured at 0.3 eV or more, it gave 33 the right sign and 1 almost no shift, but it gave the smaller shift of Si–H in silicon the wrong sign. All are lines of O, C, Si, Ge or As, so no metal's line was checked, and none was measured at a lone defect in a bulk crystal. They are of the same bond at a surface, at an interface or in a film, where its strain, screening and charge differ. Our shift was too large in 13 of the 14 where our defect was charged (mostly O–H), and too small in 15 of the 22 where it was neutral. On 6 shifts between two forms of a guest, mostly in heavily doped or implanted samples, r²SCAN's mean miss was 2.55 eV (89%), with every sign right. Most of that miss is from two shifts in SiO₂ between forms of opposite charge, which it made about 2.5 times too large.", "known_error": "In our tests in r²SCAN, a cell about twice as large moved 35 shifts at 16 charged defects by a mean 0.02 eV (1.5% of their mean size) and at most 0.08, and 12 shifts at 6 neutral ones by a mean 0.04 eV (6%) and at most 0.15, at a deep defect in silicon. A cutoff of 600 eV with harder PAW files for the light elements moved 20 shifts by a mean 0.01 eV (0.7%). Like atoms' core levels in the perfect cells differ by up to 0.04 eV, and mostly by under 0.01, so a shift of under 0.1 eV means little. Searching 61 defects again, with three times the random moves, found a lower state at 7 of their 183 stable charges (4%).", "notes": ["Zn's own line isn't given, as this defect is the reference for Zn's other forms in this crystal.", "With one k-point, atoms that should be alike beside a deep defect in silicon can differ in their places and shifts, and the most shifted of them is the one given. This host's narrow gap probably gives it the same error.", "This PAW file for As freezes the shallow 3d shell that holds the hole, which can put its shifts off, above all beside O or F. "], "lines": [{"line": "As 3d", "atom": "As4", "which": "the As whose bonds the defect changes most, or one of several such, which is on or near a site of its own, 2.4 Å from the nearest part of the defect", "neighbours_in_r²SCAN": "3 Ga at 2.43 Å and 1 Zn at 2.44 Å", "Bader_charge_in_r²SCAN_e": -0.68, "against": "the line of As in the perfect crystal", "shift_eV": {"r²SCAN": -0.52, "HSE06": -0.54, "PBEsol": -0.47}, "agreement_between_methods": "The three methods agree on the sign. They span 0.07 eV, or 14% of their mean size.", "parts_in_r²SCAN_eV": {"initial_state": -0.55, "screening": 0.03}, "alignment_and_images_included_in_r²SCAN_eV": -0.19, "reference_sites_in_r²SCAN": [{"neighbours": "4 Ga at 2.45 Å", "Bader_charge_e": -0.67}]}, {"line": "Ga 2p", "atom": "Ga17", "which": "of the Ga at and around the defect, the one with the largest initial-state shift, which is on or near a site of its own, 4.0 Å from the nearest part of the defect", "neighbours_in_r²SCAN": "4 As at 2.43 to 2.47 Å", "Bader_charge_in_r²SCAN_e": 0.66, "against": "the line of Ga in the perfect crystal", "shift_eV": {"r²SCAN": -0.28, "HSE06": -0.28, "PBEsol": -0.26}, "agreement_between_methods": "The three methods agree on the sign. They span 0.02 eV, or 7% of their mean size.", "parts_in_r²SCAN_eV": {"initial_state": -0.28, "screening": 0.0}, "alignment_and_images_included_in_r²SCAN_eV": -0.18, "reference_sites_in_r²SCAN": [{"neighbours": "4 As at 2.45 Å", "Bader_charge_e": 0.67}]}], "structure_in_r²SCAN": {"shape": "One Zn lies on a 4-fold site of Ga, with 4 As at 2.44 Å.", "largest_force_eV_per_Å": 0.03, "triplet_above_the_closed_shell_at_this_structure_and_k_point_eV": 1.52, "nearest_and_most_shifted_atoms": {"columns": "atom, x, y and z (Å from the defect's middle), Bader charge (e), and initial-state shift (eV; As 3d and Ga 2p) from its own site in the perfect crystal, or for one of the defect's own atoms from its reference. The initial-state shifts of Ga are rough here, with the d shell frozen, which has moved them by up to 0.6 eV, or more than their size", "rows": ["Zn1 0.000 0.000 0.000 +0.55 –", "As2 1.408 1.414 1.407 -0.68 -0.55", "As3 -1.413 -1.408 1.407 -0.68 -0.55", "As4 1.408 -1.408 -1.414 -0.68 -0.55", "As5 -1.410 1.410 -1.411 -0.67 -0.54", "Ga6 -0.031 -2.821 2.820 +0.66 -0.29", "Ga7 2.821 0.032 2.820 +0.66 -0.29", "Ga8 2.821 -2.821 -0.033 +0.66 -0.29", "Ga9 0.028 2.825 2.822 +0.66 -0.29", "Ga10 -2.825 -0.028 2.822 +0.66 -0.29", "Ga11 2.822 2.825 0.027 +0.66 -0.29", "Ga12 -2.824 2.824 -0.031 +0.66 -0.29", "Ga13 -2.825 -2.822 0.027 +0.66 -0.29", "Ga14 -0.030 2.823 -2.824 +0.66 -0.29", "Ga15 2.822 -0.028 -2.826 +0.66 -0.29", "Ga16 -2.824 0.030 -2.824 +0.66 -0.29", "Ga17 0.028 -2.822 -2.826 +0.66 -0.29"]}, "primitive_cell_Å": ["2.8340 -2.8341 0.0000", "-2.8340 0.0000 -2.8340", "2.8340 2.8341 0.0000"], "supercell_matrix": [[3, 6, 3], [3, 0, 3], [3, 0, -3]], "nearest_image_Å": 17}, "run_times": ["r²SCAN relaxation in VASP, with core levels and a triplet's single point (216 atoms): 802 s on 16 vCPUs (AMD EPYC).", "r²SCAN relaxation of the perfect cell in VASP, with core levels (216 atoms): 655 s on 16 vCPUs (AMD EPYC).", "r²SCAN single point in VASP, and its Bader charges in critic2, 2 runs (216 atoms): 970 to 976 s each on 16 vCPUs (AMD EPYC).", "r²SCAN single points without a core hole and with each, in VASP, from a semilocal warm-up, 4 runs (216 atoms): 669 to 1,392 s each on 16 vCPUs (AMD EPYC).", "HSE06 single point without a core hole, in VASP, from a semilocal warm-up, 4 runs (216 atoms): 1,531 to 2,607 s each on 16 vCPUs (AMD EPYC, Intel Xeon).", "HSE06 single point with a core hole, in VASP, from a semilocal warm-up, 4 runs (216 atoms): 1,613 to 2,558 s each on 16 vCPUs (AMD EPYC, Intel Xeon).", "PBEsol single points without a core hole and with each, in VASP, from a semilocal warm-up, 4 runs (216 atoms): 375 to 630 s each on 16 vCPUs (AMD EPYC, Intel Xeon).", "PBEsol single point without a core hole, in VASP, from a semilocal warm-up (216 atoms): 140 s on 16 vCPUs (Intel Xeon)."]}